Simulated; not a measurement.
{"material": "amorphous Si₀.₇Zn₀.₃O₁.₇ on 3C-SiC", "family": "amorphous insulators on silicon, germanium and other cubic channels", "design": {"channel": "3C-SiC", "host": "Si", "guest": "Zn", "share": 0.3, "nitrogen": 0}, "what": "one periodic stack of amorphous Si₀.₇Zn₀.₃O₁.₇ and 3C-SiC(001), with two interfaces", "formula": "Zn11C60O81Si95", "method": "A stack is periodic, with two abrupt interfaces on 3C-SiC(001), and has no native oxide, interlayer, hydrogen or fixed charge. Both of the channel's faces end in Si. The insulator has just enough extra anions to take the electrons of the faces' cut bonds. The insulator was melted and quenched between the faces by the learned potential PET-MAD, with every mass set to 25 u, under restraints that keep the channel whole, its back bonds free of anions, the anions apart and the film unpolarised. Then r²SCAN relaxed it for up to about eight steps at one k-point, with the channel's inner planes held, and lined up the two sides by the potentials at their atoms. The insulator's edges are medians over 6 cells of the glass alone, which PET-MAD quenched and r²SCAN relaxed. They are from PBE0 with 1/ε∞ of exact exchange, in one snapshot of PET-MAD's zero-point and 300 K vibrations. The channel's edges are HSE06's at r²SCAN's lattice, with the valence edge raised as spin–orbit coupling raises r²SCAN's. The code is our DFT code, but for the channel's lattice and spin–orbit shift and the glass's ε∞, which are VASP's.", "check_against_measurements": {"summary": "This method failed its check, against internal photoemission from one group on 12 channels and photoemission from seven groups on silicon. Between channels, a change in the insulator's conduction edge over the channel's valence edge was 0.68 eV off (root mean square), where 0.5 was allowed and predicting no change gives 0.70. A change of insulator was 0.69 eV off for electrons, against 0.64, and 0.87 for holes, against 0.92. Without silica, both were about twice as far off as predicting no change. Against internal photoemission, the conduction edges of insulators other than silica lay 0.5 eV too low on silicon, on average, and 0.5 eV too high on germanium. Barriers for holes were 0.7 eV too high on average, and Al₂O₃'s and HfO₂'s on silicon 0.9 to 2.3 eV too high. Nine of the alloy channels weren't compared, SiGe among them. The channel's gap, which the barrier for electrons subtracts, is unchecked, as are the density, the permittivity and the bonds.", "properties": {}}, "caveats": ["The potential feels no long-range field, and it sets where the ions near the interface end up, and so the interface's dipole. Melting eight pairs again in r²SCAN moved their mean barriers by up to 0.7 eV, and the standard errors leave that out.", "A stack has a gap if r²SCAN gives it over 0.3 eV at its one k-point. The others are averaged in, and the mean is unsound if they are the majority.", "By our own rule, a cell is partly crystallised if its cations' strongest Bragg peak is over half a perfect crystal's. Glassy ones have 0.15 to 0.4 of it, and some lie between.", "The hybrid's gaps of these glasses can miss those of real films by about 2 eV either way. Silica's is 9.9 eV against a measured 8.9 (Afanas'ev and Stesmans, 2000)."], "against_photoemission": "This very pair wasn't compared. In the check's SiO₂ on 3C-SiC, the insulator's conduction edge over the channel's valence edge is within 0.1 eV of one group's measured value, and the barrier for holes is 1.09 eV above what follows from that group's gap of the insulator. This design may miss by another amount.", "this_stack": {"electron_barrier_ev": 2.03, "hole_barrier_ev": 3.35, "r2scan_gap_at_one_k_point_ev": 2.327}, "mean_of_all_stacks": {"electron_barrier_ev": 2.589, "hole_barrier_ev": 2.79, "percent_with_a_gap": 100.0}, "partly_crystallised": false, "strongest_bragg_peak_of_the_cations": 0.204, "mean_atom_of_the_channel_faces": {"bonds_to_insulator_anions": 2.0, "bonds_to_insulator_cations": 0.0, "bonds_along_the_face": 0.0, "share_with_under_four_bonds": 0.0}, "largest_force_left_ev_angstrom": 0.087, "quench_ps": 14.1, "structure_from_learned_potential": {"lattice_angstrom": [[8.708, 4.354, 0.0], [-4.354, 8.708, 0.0], [0.0, 0.0, 33.866]], "sites_fractional": [["Si", 0.9964, 0.9992, 0.3839], ["Si", 0.2943, 0.0993, 0.3846], ["Si", 0.1571, 0.3974, 0.3894], ["Si", 0.5297, 0.5051, 0.3871], ["Si", 0.4016, 0.8001, 0.3845], ["Si", 0.6994, 0.8997, 0.3841], ["Si", 0.5901, 0.1968, 0.3836], ["Si", 0.8749, 0.2906, 0.3806], ["Si", 0.8134, 0.6036, 0.3827], ["Si", 0.1041, 0.7017, 0.3843], ["C", 0.243, 0.2561, 0.3566], ["C", 0.3485, 0.9501, 0.3534], ["C", 0.4538, 0.6465, 0.355], ["C", 0.5493, 0.352, 0.3535], ["C", 0.6461, 0.0483, 0.3528], ["C", 0.7528, 0.7516, 0.3526], ["C", 0.8466, 0.4497, 0.3512], ["C", 0.9427, 0.1446, 0.3516], ["C", 0.0506, 0.8498, 0.3531], ["C", 0.1478, 0.5474, 0.3544], ["Si", 0.0966, 0.2002, 0.3216], ["Si", 0.1997, 0.8998, 0.3211], ["Si", 0.3013, 0.5964, 0.3225], ["Si", 0.3958, 0.3035, 0.3227], ["Si", 0.4977, 0.9992, 0.3209], ["Si", 0.6012, 0.6998, 0.3213], ["Si", 0.6972, 0.4002, 0.3201], ["Si", 0.7954, 0.0969, 0.3202], ["Si", 0.9013, 0.8009, 0.3208], ["Si", 0.9993, 0.4992, 0.3206], ["C", 0.15, 0.05, 0.2893], ["C", 0.45, 0.15, 0.2893], ["C", 0.35, 0.45, 0.2893], ["C", 0.65, 0.55, 0.2893], ["C", 0.55, 0.85, 0.2893], ["C", 0.85, 0.95, 0.2893], ["C", 0.75, 0.25, 0.2893], ["C", 0.05, 0.35, 0.2893], ["C", 0.95, 0.65, 0.2893], ["C", 0.25, 0.75, 0.2893], ["Si", 0.0, 0.0, 0.2571], ["Si", 0.3, 0.1, 0.2571], ["Si", 0.2, 0.4, 0.2571], ["Si", 0.5, 0.5, 0.2571], ["Si", 0.4, 0.8, 0.2571], ["Si", 0.7, 0.9, 0.2571], ["Si", 0.6, 0.2, 0.2571], ["Si", 0.9, 0.3, 0.2571], ["Si", 0.8, 0.6, 0.2571], ["Si", 0.1, 0.7, 0.2571], ["C", 0.25, 0.25, 0.225], ["C", 0.35, 0.95, 0.225], ["C", 0.45, 0.65, 0.225], ["C", 0.55, 0.35, 0.225], ["C", 0.65, 0.05, 0.225], ["C", 0.75, 0.75, 0.225], ["C", 0.85, 0.45, 0.225], ["C", 0.95, 0.15, 0.225], ["C", 0.05, 0.85, 0.225], ["C", 0.15, 0.55, 0.225], ["Si", 0.1, 0.2, 0.1928], ["Si", 0.2, 0.9, 0.1928], ["Si", 0.3, 0.6, 0.1928], ["Si", 0.4, 0.3, 0.1928], ["Si", 0.5, 1.0, 0.1928], ["Si", 0.6, 0.7, 0.1928], ["Si", 0.7, 0.4, 0.1928], ["Si", 0.8, 0.1, 0.1928], ["Si", 0.9, 0.8, 0.1928], ["Si", 1.0, 0.5, 0.1928], ["C", 0.15, 0.05, 0.1607], ["C", 0.45, 0.15, 0.1607], ["C", 0.35, 0.45, 0.1607], ["C", 0.65, 0.55, 0.1607], ["C", 0.55, 0.85, 0.1607], ["C", 0.85, 0.95, 0.1607], ["C", 0.75, 0.25, 0.1607], ["C", 0.05, 0.35, 0.1607], ["C", 0.95, 0.65, 0.1607], ["C", 0.25, 0.75, 0.1607], ["Si", 0.0, 0.0, 0.1286], ["Si", 0.3, 0.1, 0.1286], ["Si", 0.2, 0.4, 0.1286], ["Si", 0.5, 0.5, 0.1286], ["Si", 0.4, 0.8, 0.1286], ["Si", 0.7, 0.9, 0.1286], ["Si", 0.6, 0.2, 0.1286], ["Si", 0.9, 0.3, 0.1286], ["Si", 0.8, 0.6, 0.1286], ["Si", 0.1, 0.7, 0.1286], ["C", 0.25, 0.25, 0.0964], ["C", 0.35, 0.95, 0.0964], ["C", 0.45, 0.65, 0.0964], ["C", 0.55, 0.35, 0.0964], ["C", 0.65, 0.05, 0.0964], ["C", 0.75, 0.75, 0.0964], ["C", 0.85, 0.45, 0.0964], ["C", 0.95, 0.15, 0.0964], ["C", 0.05, 0.85, 0.0964], ["C", 0.15, 0.55, 0.0964], ["Si", 0.0964, 0.2003, 0.0621], ["Si", 0.2035, 0.9007, 0.0619], ["Si", 0.3024, 0.5986, 0.0651], ["Si", 0.3993, 0.2972, 0.0647], ["Si", 0.4958, 0.9982, 0.0626], ["Si", 0.598, 0.7008, 0.0647], ["Si", 0.7012, 0.4002, 0.0648], ["Si", 0.8037, 0.1021, 0.0628], ["Si", 0.9003, 0.8032, 0.0649], ["Si", 0.9978, 0.5032, 0.0655], ["C", 0.1493, 0.0506, 0.026], ["C", 0.446, 0.1498, 0.0302], ["C", 0.3506, 0.4476, 0.034], ["C", 0.6495, 0.5505, 0.0342], ["C", 0.546, 0.8465, 0.0298], ["C", 0.8531, 0.9502, 0.0307], ["C", 0.7535, 0.254, 0.0303], ["C", 0.0438, 0.3581, 0.0324], ["C", 0.9492, 0.6536, 0.034], ["C", 0.2571, 0.7444, 0.0312], ["Si", 0.0039, 0.9694, 0.9945], ["Si", 0.2938, 0.1312, 0.9939], ["Si", 0.1957, 0.4123, 0.0029], ["Si", 0.5063, 0.4816, 0.0031], ["Si", 0.41, 0.7625, 0.9959], ["Si", 0.6984, 0.9045, 0.0004], ["Si", 0.6015, 0.1967, 0.0004], ["Si", 0.8908, 0.3408, 0.9981], ["Si", 0.7928, 0.6196, 0.0032], ["Si", 0.1034, 0.6891, 0.0027], ["Si", 0.7823, 0.7147, 0.5519], ["O", 0.5764, 0.3309, 0.4796], ["O", 0.4657, 0.2779, 0.6887], ["O", 0.5383, 0.2096, 0.5488], ["Si", 0.8073, 0.133, 0.8503], ["O", 0.2766, 0.2416, 0.6007], ["Zn", 0.9956, 0.4682, 0.5601], ["Si", 0.778, 0.1249, 0.7207], ["Si", 0.2886, 0.5723, 0.5302], ["O", 0.8689, 0.5088, 0.652], ["O", 0.2375, 0.9115, 0.8898], ["O", 0.6146, 0.3933, 0.6322], ["O", 0.7913, 0.2431, 0.5116], ["O", 0.8499, 0.2625, 0.7011], ["O", 0.9244, 0.717, 0.8157], ["O", 0.953, 0.0273, 0.9525], ["Zn", 0.0125, 0.0828, 0.7836], ["O", 0.6324, 0.1703, 0.7419], ["O", 0.646, 0.5843, 0.8196], ["O", 0.4618, 0.0195, 0.6982], ["O", 0.3722, 0.5985, 0.8164], ["O", 0.551, 0.8494, 0.4062], ["O", 0.1845, 0.4564, 0.4343], ["O", 0.5136, 0.8231, 0.8264], ["O", 0.9728, 0.0401, 0.5236], ["O", 0.3623, 0.1731, 0.755], ["Si", 0.2006, 0.6047, 0.7256], ["O", 0.0988, 0.6925, 0.7547], ["Zn", 0.9222, 0.4628, 0.7105], ["O", 0.2505, 0.9732, 0.5798], ["O", 0.6884, 0.0073, 0.841], ["O", 0.2421, 0.7211, 0.5454], ["O", 0.4966, 0.9669, 0.895], ["Zn", 0.3959, 0.1098, 0.5709], ["Si", 0.4913, 0.4168, 0.6648], ["O", 0.7359, 0.245, 0.4058], ["Si", 0.5232, 0.9693, 0.8483], ["O", 0.5789, 0.7862, 0.6854], ["Zn", 0.8225, 0.8643, 0.8257], ["O", 0.9538, 0.0385, 0.6042], ["O", 0.1493, 0.5505, 0.9781], ["Si", 0.5848, 0.9469, 0.6739], ["O", 0.8482, 0.9493, 0.4062], ["Si", 0.1603, 0.3787, 0.4768], ["O", 0.9377, 0.2786, 0.9572], ["O", 0.5253, 0.7009, 0.7582], ["O", 0.8183, 0.5549, 0.5577], ["Si", 0.6407, 0.9348, 0.5239], ["O", 0.747, 0.7592, 0.9778], ["O", 0.1018, 0.5335, 0.6933], ["Si", 0.4384, 0.4152, 0.4713], ["Si", 0.5175, 0.6712, 0.8059], ["Si", 0.5303, 0.8344, 0.5947], ["O", 0.0608, 0.822, 0.9771], ["Si", 0.3255, 0.1741, 0.8016], ["O", 0.6173, 0.0496, 0.4904], ["Si", 0.2414, 0.8073, 0.5886], ["O", 0.3479, 0.4734, 0.5643], ["O", 0.9565, 0.6516, 0.4063], ["O", 0.6634, 0.7274, 0.5894], ["O", 0.4628, 0.6142, 0.9775], ["O", 0.5531, 0.3419, 0.9779], ["Si", 0.354, 0.9439, 0.9208], ["O", 0.123, 0.7652, 0.6178], ["Si", 0.4797, 0.1626, 0.7224], ["Si", 0.9508, 0.205, 0.5179], ["O", 0.1804, 0.0973, 0.8077], ["O", 0.3545, 0.4614, 0.6419], ["Si", 0.9055, 0.9722, 0.5641], ["O", 0.2731, 0.4848, 0.7524], ["O", 0.7409, 0.996, 0.5579], ["O", 0.4439, 0.1483, 0.4062], ["O", 0.8092, 0.157, 0.8973], ["O", 0.8953, 0.5081, 0.7655], ["Zn", 0.7592, 0.4402, 0.807], ["O", 0.7272, 0.0268, 0.6835], ["O", 0.3935, 0.7561, 0.6067], ["O", 0.5638, 0.9553, 0.626], ["O", 0.1449, 0.0488, 0.4061], ["O", 0.8795, 0.0435, 0.7487], ["O", 0.6499, 0.0506, 0.9778], ["O", 0.6759, 0.5575, 0.4072], ["O", 0.2395, 0.2802, 0.9775], ["Zn", 0.1161, 0.132, 0.5962], ["O", 0.1444, 0.5, 0.5112], ["Zn", 0.7259, 0.5529, 0.6153], ["O", 0.5392, 0.5332, 0.6958], ["Si", 0.2729, 0.4079, 0.603], ["O", 0.9181, 0.8042, 0.5602], ["O", 0.5039, 0.9015, 0.5506], ["Si", 0.0038, 0.6137, 0.7881], ["O", 0.335, 0.0725, 0.9511], ["O", 0.2523, 0.7509, 0.4062], ["O", 0.1196, 0.4695, 0.6041], ["O", 0.8353, 0.4858, 0.978], ["O", 0.038, 0.2689, 0.4805], ["Si", 0.6279, 0.2104, 0.5097], ["Si", 0.4883, 0.6814, 0.7126], ["O", 0.078, 0.1869, 0.8963], ["Zn", 0.054, 0.6074, 0.6419], ["O", 0.1115, 0.5176, 0.8134], ["Si", 0.9512, 0.163, 0.924], ["O", 0.4038, 0.5586, 0.495], ["O", 0.439, 0.0902, 0.8265], ["O", 0.3231, 0.6959, 0.7059], ["O", 0.9356, 0.0297, 0.8368], ["O", 0.3116, 0.3101, 0.482], ["O", 0.0107, 0.3316, 0.4043], ["O", 0.3775, 0.8256, 0.9535], ["O", 0.4417, 0.457, 0.4246], ["Si", 0.2684, 0.4823, 0.8009], ["O", 0.7037, 0.781, 0.5134], ["Zn", 0.7818, 0.3224, 0.653], ["Zn", 0.1298, 0.0397, 0.8643], ["O", 0.7942, 0.2608, 0.8218], ["O", 0.0108, 0.2743, 0.5571], ["O", 0.3171, 0.3324, 0.8157]]}, "structure_after_r2scan": {"lattice_angstrom": [[8.708, 4.354, 0.0], [-4.354, 8.708, 0.0], [0.0, 0.0, 33.866]], "sites_fractional": [["Si", 0.9973, 0.9998, 0.3843], ["Si", 0.2952, 0.0995, 0.3849], ["Si", 0.1588, 0.3964, 0.3897], ["Si", 0.5334, 0.5054, 0.3872], ["Si", 0.4028, 0.8002, 0.3849], ["Si", 0.7006, 0.9, 0.3845], ["Si", 0.5918, 0.1972, 0.3837], ["Si", 0.8775, 0.2922, 0.3815], ["Si", 0.8156, 0.6044, 0.3829], ["Si", 0.1053, 0.7021, 0.3846], ["C", 0.2434, 0.2562, 0.3569], ["C", 0.3492, 0.9501, 0.3537], ["C", 0.4548, 0.6462, 0.3556], ["C", 0.5504, 0.3524, 0.3538], ["C", 0.6471, 0.0484, 0.3531], ["C", 0.7539, 0.7521, 0.3529], ["C", 0.848, 0.4499, 0.3516], ["C", 0.9438, 0.1459, 0.3522], ["C", 0.0512, 0.8504, 0.3535], ["C", 0.1489, 0.5471, 0.355], ["Si", 0.097, 0.2006, 0.3219], ["Si", 0.2003, 0.9, 0.3213], ["Si", 0.3018, 0.5964, 0.3228], ["Si", 0.3966, 0.3036, 0.3228], ["Si", 0.4984, 0.9994, 0.3212], ["Si", 0.602, 0.6999, 0.3215], ["Si", 0.6984, 0.4005, 0.3204], ["Si", 0.7966, 0.0975, 0.3206], ["Si", 0.9018, 0.8014, 0.3209], ["Si", 0.0, 0.499, 0.3209], ["C", 0.15, 0.05, 0.2893], ["C", 0.45, 0.15, 0.2893], ["C", 0.35, 0.45, 0.2893], ["C", 0.65, 0.55, 0.2893], ["C", 0.55, 0.85, 0.2893], ["C", 0.85, 0.95, 0.2893], ["C", 0.75, 0.25, 0.2893], ["C", 0.05, 0.35, 0.2893], ["C", 0.95, 0.65, 0.2893], ["C", 0.25, 0.75, 0.2893], ["Si", 0.0, 0.0, 0.2571], ["Si", 0.3, 0.1, 0.2571], ["Si", 0.2, 0.4, 0.2571], ["Si", 0.5, 0.5, 0.2571], ["Si", 0.4, 0.8, 0.2571], ["Si", 0.7, 0.9, 0.2571], ["Si", 0.6, 0.2, 0.2571], ["Si", 0.9, 0.3, 0.2571], ["Si", 0.8, 0.6, 0.2571], ["Si", 0.1, 0.7, 0.2571], ["C", 0.25, 0.25, 0.225], ["C", 0.35, 0.95, 0.225], ["C", 0.45, 0.65, 0.225], ["C", 0.55, 0.35, 0.225], ["C", 0.65, 0.05, 0.225], ["C", 0.75, 0.75, 0.225], ["C", 0.85, 0.45, 0.225], ["C", 0.95, 0.15, 0.225], ["C", 0.05, 0.85, 0.225], ["C", 0.15, 0.55, 0.225], ["Si", 0.1, 0.2, 0.1928], ["Si", 0.2, 0.9, 0.1928], ["Si", 0.3, 0.6, 0.1928], ["Si", 0.4, 0.3, 0.1928], ["Si", 0.5, 1.0, 0.1928], ["Si", 0.6, 0.7, 0.1928], ["Si", 0.7, 0.4, 0.1928], ["Si", 0.8, 0.1, 0.1928], ["Si", 0.9, 0.8, 0.1928], ["Si", 1.0, 0.5, 0.1928], ["C", 0.15, 0.05, 0.1607], ["C", 0.45, 0.15, 0.1607], ["C", 0.35, 0.45, 0.1607], ["C", 0.65, 0.55, 0.1607], ["C", 0.55, 0.85, 0.1607], ["C", 0.85, 0.95, 0.1607], ["C", 0.75, 0.25, 0.1607], ["C", 0.05, 0.35, 0.1607], ["C", 0.95, 0.65, 0.1607], ["C", 0.25, 0.75, 0.1607], ["Si", 0.0, 0.0, 0.1286], ["Si", 0.3, 0.1, 0.1286], ["Si", 0.2, 0.4, 0.1286], ["Si", 0.5, 0.5, 0.1286], ["Si", 0.4, 0.8, 0.1286], ["Si", 0.7, 0.9, 0.1286], ["Si", 0.6, 0.2, 0.1286], ["Si", 0.9, 0.3, 0.1286], ["Si", 0.8, 0.6, 0.1286], ["Si", 0.1, 0.7, 0.1286], ["C", 0.25, 0.25, 0.0964], ["C", 0.35, 0.95, 0.0964], ["C", 0.45, 0.65, 0.0964], ["C", 0.55, 0.35, 0.0964], ["C", 0.65, 0.05, 0.0964], ["C", 0.75, 0.75, 0.0964], ["C", 0.85, 0.45, 0.0964], ["C", 0.95, 0.15, 0.0964], ["C", 0.05, 0.85, 0.0964], ["C", 0.15, 0.55, 0.0964], ["Si", 0.0975, 0.1998, 0.0623], ["Si", 0.204, 0.8999, 0.0622], ["Si", 0.3025, 0.5981, 0.0652], ["Si", 0.3995, 0.2975, 0.0648], ["Si", 0.4965, 0.9986, 0.063], ["Si", 0.5981, 0.7007, 0.0649], ["Si", 0.7012, 0.4006, 0.065], ["Si", 0.804, 0.1022, 0.063], ["Si", 0.901, 0.8033, 0.0648], ["Si", 0.9978, 0.5026, 0.0656], ["C", 0.1526, 0.0495, 0.0264], ["C", 0.4476, 0.1503, 0.031], ["C", 0.3507, 0.4472, 0.0342], ["C", 0.6496, 0.5508, 0.0347], ["C", 0.5467, 0.8471, 0.0305], ["C", 0.8552, 0.9513, 0.0307], ["C", 0.7538, 0.2545, 0.031], ["C", 0.044, 0.3569, 0.0327], ["C", 0.9497, 0.6532, 0.0345], ["C", 0.2574, 0.744, 0.0319], ["Si", 0.0084, 0.97, 0.9954], ["Si", 0.2985, 0.1303, 0.995], ["Si", 0.196, 0.4107, 0.0035], ["Si", 0.5063, 0.4828, 0.0037], ["Si", 0.4104, 0.7634, 0.9975], ["Si", 0.6995, 0.9044, 0.0014], ["Si", 0.6024, 0.1977, 0.0013], ["Si", 0.8904, 0.3404, 0.9993], ["Si", 0.7934, 0.6192, 0.0041], ["Si", 0.104, 0.6882, 0.0035], ["Si", 0.8142, 0.7162, 0.5557], ["O", 0.5977, 0.3294, 0.4816], ["O", 0.4977, 0.2686, 0.6901], ["O", 0.5625, 0.21, 0.5512], ["Si", 0.8323, 0.1206, 0.8508], ["O", 0.3068, 0.2408, 0.603], ["Zn", 0.0317, 0.4719, 0.5631], ["Si", 0.8199, 0.1212, 0.722], ["Si", 0.317, 0.5721, 0.532], ["O", 0.9047, 0.511, 0.656], ["O", 0.265, 0.9241, 0.889], ["O", 0.6549, 0.391, 0.636], ["O", 0.8146, 0.2456, 0.5152], ["O", 0.8942, 0.2553, 0.7013], ["O", 0.9576, 0.6939, 0.8218], ["O", 0.9719, 0.03, 0.9522], ["Zn", 0.0487, 0.0843, 0.7869], ["O", 0.6753, 0.1742, 0.7424], ["O", 0.677, 0.5695, 0.8242], ["O", 0.5038, 0.0107, 0.7035], ["O", 0.4031, 0.5903, 0.82], ["O", 0.552, 0.8502, 0.4069], ["O", 0.1963, 0.451, 0.435], ["O", 0.5428, 0.8082, 0.8318], ["O", 0.0008, 0.0443, 0.5279], ["O", 0.4068, 0.1693, 0.7587], ["Si", 0.2371, 0.5944, 0.7305], ["O", 0.1363, 0.6787, 0.7607], ["Zn", 0.9592, 0.4552, 0.7136], ["O", 0.2795, 0.9721, 0.583], ["O", 0.721, 0.9877, 0.8441], ["O", 0.2731, 0.7205, 0.5484], ["O", 0.5244, 0.9581, 0.8992], ["Zn", 0.4206, 0.1073, 0.5715], ["Si", 0.5277, 0.4097, 0.6674], ["O", 0.7374, 0.2453, 0.4062], ["Si", 0.5549, 0.9554, 0.8526], ["O", 0.616, 0.776, 0.6902], ["Zn", 0.8676, 0.8484, 0.832], ["O", 0.9843, 0.0412, 0.6085], ["O", 0.1495, 0.5493, 0.9792], ["Si", 0.6238, 0.9367, 0.6785], ["O", 0.8491, 0.95, 0.4068], ["Si", 0.1816, 0.3809, 0.4782], ["O", 0.9311, 0.2776, 0.958], ["O", 0.5644, 0.6903, 0.7628], ["O", 0.8535, 0.5576, 0.5622], ["Si", 0.6716, 0.9368, 0.528], ["O", 0.7475, 0.759, 0.979], ["O", 0.1389, 0.5284, 0.6973], ["Si", 0.4609, 0.4151, 0.4725], ["Si", 0.5505, 0.6592, 0.8104], ["Si", 0.561, 0.8329, 0.5985], ["O", 0.0608, 0.8208, 0.9782], ["Si", 0.3664, 0.1666, 0.805], ["O", 0.6454, 0.0493, 0.4942], ["Si", 0.272, 0.8061, 0.5914], ["O", 0.3759, 0.4738, 0.5665], ["O", 0.9584, 0.6519, 0.4068], ["O", 0.694, 0.726, 0.5931], ["O", 0.4632, 0.6162, 0.9786], ["O", 0.5534, 0.3427, 0.9791], ["Si", 0.3748, 0.9478, 0.9227], ["O", 0.1545, 0.7639, 0.621], ["Si", 0.5203, 0.1588, 0.725], ["Si", 0.9743, 0.2087, 0.5217], ["O", 0.2162, 0.1004, 0.8106], ["O", 0.3932, 0.4573, 0.6439], ["Si", 0.9347, 0.9756, 0.5683], ["O", 0.3084, 0.4713, 0.7563], ["O", 0.7701, 0.9991, 0.5623], ["O", 0.4451, 0.1489, 0.4067], ["O", 0.8229, 0.1503, 0.8972], ["O", 0.9321, 0.4935, 0.7691], ["Zn", 0.7905, 0.4288, 0.8096], ["O", 0.7679, 0.0137, 0.6875], ["O", 0.4233, 0.7559, 0.6103], ["O", 0.5992, 0.9474, 0.6311], ["O", 0.1459, 0.0494, 0.4069], ["O", 0.9197, 0.0437, 0.7512], ["O", 0.6518, 0.0512, 0.9792], ["O", 0.6791, 0.559, 0.4077], ["O", 0.2383, 0.277, 0.9785], ["Zn", 0.1454, 0.1346, 0.5986], ["O", 0.1708, 0.5023, 0.5135], ["Zn", 0.7605, 0.555, 0.6194], ["O", 0.5724, 0.5223, 0.7002], ["Si", 0.3061, 0.4071, 0.6056], ["O", 0.9479, 0.8079, 0.5649], ["O", 0.5354, 0.903, 0.555], ["Si", 0.0399, 0.596, 0.7931], ["O", 0.3532, 0.0779, 0.9523], ["O", 0.2535, 0.7506, 0.4068], ["O", 0.1523, 0.4673, 0.6083], ["O", 0.8362, 0.4856, 0.9793], ["O", 0.0613, 0.2712, 0.4846], ["Si", 0.6518, 0.2116, 0.5119], ["Si", 0.5252, 0.6712, 0.7173], ["O", 0.0858, 0.2027, 0.8974], ["Zn", 0.0913, 0.6069, 0.6462], ["O", 0.1468, 0.4965, 0.8176], ["Si", 0.9606, 0.1666, 0.925], ["O", 0.4319, 0.5588, 0.4972], ["O", 0.4757, 0.0777, 0.8297], ["O", 0.3596, 0.6882, 0.7119], ["O", 0.9671, 0.0227, 0.839], ["O", 0.3327, 0.3137, 0.4846], ["O", 0.0116, 0.335, 0.4062], ["O", 0.3757, 0.829, 0.9555], ["O", 0.4545, 0.455, 0.4265], ["Si", 0.3051, 0.469, 0.805], ["O", 0.7352, 0.7836, 0.5177], ["Zn", 0.8278, 0.3209, 0.6534], ["Zn", 0.1578, 0.0599, 0.8682], ["O", 0.8201, 0.2456, 0.8212], ["O", 0.0315, 0.2771, 0.5616], ["O", 0.3641, 0.3237, 0.8203]]}, "definitions": "The barrier for holes is the channel's valence edge less the insulator's, and that for electrons is the insulator's conduction edge less the channel's. By our own rule, the glass's valence edge passes over one filled level for every 20 anions, which in oxides usually puts it 0.2 to 0.7 eV under the highest, and with nitrogen can put it further. Its conduction edge passes over up to as many empty levels that are spread over fewer than ten atoms.", "run_times": ["r²SCAN and HSE06 on the channel's crystal in our DFT code (8 atoms): 9 s on 16 vCPUs (AMD EPYC).", "melt, quench and vibrations of the glass with PET-MAD, 6 runs (119 atoms): 2,493 to 3,565 s each on 4 vCPUs (AMD EPYC).", "r²SCAN relaxation of the glass in our DFT code, 6 runs (119 atoms): 314 to 859 s each on 16 vCPUs (AMD EPYC).", "levels of the glass in our DFT code, once with HSE06 and twice with dielectric-dependent PBE0, 6 runs (119 atoms): 268 to 503 s each on 16 vCPUs (AMD EPYC, Intel Xeon).", "melt and quench of the insulator on the channel with PET-MAD, 10 runs (247 atoms): 660 to 1,842 s each on 16 vCPUs (AMD EPYC, Intel Xeon).", "r²SCAN relaxation of the stack in our DFT code, 10 runs (247 atoms): 121 to 263 s each on 16 vCPUs (AMD EPYC, Intel Xeon)."]}